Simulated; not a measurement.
{"formula": "NiScS2", "space_group": "P3m1", "property": "electric field gradients and quadrupole couplings", "method": {"name": "r²SCAN", "program": "our DFT code", "known_error": "In our tests on 74 crystals, none a known magnet or with a U, 83 quadrupole couplings lay typically 10% from the measured ones, but small ones can be far off, and in four salts with nearly degenerate d orbitals Fe's Mössbauer splittings were mostly 1.6 to 3 times too large."}, "notes": ["The gradients are for atoms at rest. Vzz is the tensor's principal value of largest size. A coupling is the size of eQVzz/h, for the isotope's tabulated quadrupole moment Q (Stone, IAEA, INDC(NDS)-0833, 2021). A site's number counts its element's sites in the structure's order.", "The gradient at Ni is less sure than the known error says. In our repeats of gradients over 0.3 × 10²¹ V/m² that passed our other checks, our DFT code's and VASP's sizes differed by over a quarter at 17 of 48 sites of Ni and 12 of 44 of Ir, against 4% of all others.", "The gradients are those of the magnetic state, whose order, uneven filling of the orbitals or slight distortion can give a site a gradient or an asymmetry that the structure's symmetry forbids. Where it makes a site's atoms differ, the largest is given. An NQR line leaves out the hyperfine field of that order, which would split it.", "The remaining notes are on the crystal's structure and ground state.", "Without a U, r²SCAN can turn an insulating sulfide or selenide with moments into a metal, as r²SCAN did GaV₄S₈ in our tests, though most such metals had no gap in HSE06 either.", "r²SCAN can give a metal moments that are too large, or that the real one lacks, and can choose the wrong order."], "caution": "Some of these results are doubtful; see the notes after them.", "structure": {"cell": {"a": 3.689, "c": 5.828}, "sites": [["Ni", "1a", 0, 0, 0], ["Sc", "1b", "1/3", "2/3", 0.3758], ["S", "1a", 0, 0, 0.612], ["S", "1c", "2/3", "1/3", 0.1003]], "relaxed_in": "r²SCAN", "starting_structure": "a calculated one from the Alexandria database"}, "values": {"sites": {"Ni": {"Vzz_1e21_V_per_m2": -0.56, "asymmetry": 0.0, "isotope": "61Ni", "quadrupole_coupling_size_MHz": 2.17, "highest_NQR_line_MHz": 1.09}, "Sc": {"Vzz_1e21_V_per_m2": 0.27, "asymmetry": 0.0, "Vzz_axis": "along c", "isotope": "45Sc", "quadrupole_coupling_size_MHz": 1.42, "highest_NQR_line_MHz": 0.304}, "S1": {"Vzz_1e21_V_per_m2": 3.97, "asymmetry": 0.0, "isotope": "33S", "quadrupole_coupling_size_MHz": 6.67, "highest_NQR_line_MHz": 3.33}, "S2": {"Vzz_1e21_V_per_m2": -4.16, "asymmetry": 0.0, "isotope": "33S", "quadrupole_coupling_size_MHz": 6.98, "highest_NQR_line_MHz": 3.49}}}, "ground_state": {"method": "r²SCAN", "program": "our DFT code", "energy_above_hull_meV_per_atom": 80, "magnetic_order": "ferromagnetic"}, "notes_on_the_results": {"notes": ["At Ni, S1 and S2, a coarser mesh of k-points may change the gradient by up to a quarter, or by 0.04 × 10²¹ V/m² where it is small."]}, "run_times": {"this_property": ["Our DFT code, r²SCAN single point with electric field gradients, 2 runs (4 atoms, spin-polarised): 55 s (6,776 k-points) and 2.2 min (17,100 k-points) on 16 vCPUs (AMD EPYC)."]}}